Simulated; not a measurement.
{"formula": "BiPdIrO6", "space_group": "P4_2nm", "property": "band gap", "method": {"name": "HSE06, without phonons or spin–orbit coupling", "program": "dft", "known_error": "In our tests HSE06 left no gap in two magnets that are measured to have one of about 1 eV or more."}, "notes": ["The calculation keeps the crystal's symmetry, so it could miss a gap that needs orbitals or charges to order, or atoms to pair.", "Spin–orbit coupling, which is left out, can open a gap in a partly filled 4d or 5d shell.", "An atomic sphere holds only a third to three quarters of a 4d or 5d ion's spin.", "The remaining notes are on the crystal's structure and ground state.", "Without a U, r²SCAN can turn an insulating oxide or halide with moments into a metal.", "The magnetic orders were compared without spin–orbit coupling, which is strong on Ir, and can change which is lowest.", "r²SCAN can give a metal moments that are too large, or that the real one lacks, and can choose the wrong order."], "caution": "The crystal's structure or ground state is in some doubt; see the notes after the results.", "structure": {"cell": {"a": 4.72, "c": 9.807}, "sites": [["Bi", "2a", 0, 0, 0], ["Pd", "2a", 0, 0, 0.3314], ["Ir", "2a", 0, 0, 0.6694], ["O", "4c", 0.1773, 0.1773, 0.5035], ["O", "4c", 0.1948, 0.1948, 0.8233], ["O", "4c", 0.2103, 0.2103, 0.1736]], "relaxed_in": "r²SCAN", "starting_structure": "a calculated one from the Alexandria database"}, "values": {"band_gap_eV": 0.0, "sizes_of_the_largest_moments_within_atomic_spheres_μB": {"Ir": 0.54, "Pd": 0.24, "O": 0.15}}, "ground_state": {"method": "r²SCAN", "program": "dft", "energy_above_hull_meV_per_atom": 94, "band_gap_eV": 0.0, "band_gap_with_spin_orbit_eV": 0.0, "magnetic_order": "ferromagnetic", "kind_of_order_is_decided_in_this_method": false}, "notes_on_the_results": {"notes": ["Neither spin has a gap at the Fermi level in HSE06.", "The remaining notes are on the crystal's structure and ground state.", "The magnetic order is undecided, since the lowest states are too close to rank with confidence."]}, "run_times": {"this_property": ["HSE06 single point with band energies, 2 runs (18 atoms, 64 k-points, bands at 3 k-points, spin-polarised): 73 to 79 s each on 16 vCPUs (AMD EPYC).", "PBEsol+U single point, 6 runs (18 atoms, 18 k-points, spin-polarised): 9 to 37 s each on 4 vCPUs, summing to 2.7 min.", "PBEsol+U search for the lowest filling of the orbitals (18 atoms, 18 k-points, spin-polarised, light settings): 71 s on 4 vCPUs (AMD EPYC).", "Together these used 56 vCPU-minutes."]}}